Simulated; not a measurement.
{"formula": "Mn3RhPt4", "space_group": "Cmmm", "property": "orbital make-up of the electronic states", "method": {"name": "r²SCAN, with Löwdin's projections of the states", "program": "our DFT code", "known_error": "In our tests on 61 crystals, our DFT code and VASP agreed within 0.05 eV on a centre and 1 point on a share nine times in ten, but another choice of orbitals often changes a share by 10 to 60% of itself, and typically moves a centre by 0.1 eV, or by 0.3 for an early metal's d and 0.7 for a metal's p."}, "notes": ["Our DFT code projects the states on free atoms' orbitals, made orthogonal by Löwdin's method, and our own script averages over energy, so counts and shares are approximate.", "A shell's centre is the mean energy of the middle 80% of its filled states, over all its element's atoms, and its marks are the means around their 10% and 90% points. Its count includes its share of the bonds, so a formally empty shell has one too.", "Energies are from the Fermi level, and states are counted down to −12 eV. A shell may have gaps between its marks, so its centre is a mean and needn't be a level. Weight in a distant band can pull a mark far out, and the centre too.", "Densities of states are of both spins, and are converged to about 5%, except beside narrow peaks and in dips. Those at the Fermi level are averaged over about 0.1 eV, so beside a steep edge they take in its tail.", "The rest of the states lies in shells that aren't named, such as most elements' outer s, or in no orbital, as between the atoms. Most metals' empty p shells aren't projected on, so their neighbours' counts and shares take in part of that weight.", "These states are calculated without spin–orbit coupling, which would split Pt 5d.", "The remaining notes are on the crystal's structure and ground state.", "r²SCAN can give a metal moments that are too large, or that the real one lacks, and can choose the wrong order.", "r²SCAN's large moments on Mn made several metals' volumes over 5% too large in our tests."], "structure": {"cell": {"a": 7.619, "b": 7.837, "c": 3.917}, "sites": [["Mn", "2a", 0, 0, 0], ["Mn", "4j", 0, 0.2625, 0.5], ["Rh", "2b", 0.5, 0, 0], ["Pt", "4e", 0.25, 0.25, 0], ["Pt", "4h", 0.2407, 0, 0.5]], "relaxed_in": "r²SCAN", "starting_structure": "a calculated one from the Open Quantum Materials Database"}, "values": {"filled_shells": {"Mn 3d": {"electrons_per_atom": 5.5, "centre_eV": -3.02, "lower_mark_eV": -5.2, "upper_mark_eV": -1.0}, "Rh 4d": {"electrons_per_atom": 8.4, "centre_eV": -2.3, "lower_mark_eV": -5.3, "upper_mark_eV": -0.4}, "Pt 5d": {"electrons_per_atom": 9.0, "centre_eV": -3.52, "lower_mark_eV": -5.6, "upper_mark_eV": -1.1}}, "states_at_the_fermi_level_per_eV_per_atom": 0.59, "mean_states_per_eV_per_atom_in_ranges_from_the_fermi_level": {"−1.5 to 0 eV": 1.03, "−0.3 to 0 eV": 0.67, "0 to 0.3 eV": 0.44, "0 to 1.5 eV": 0.31}, "shares_at_the_fermi_level_percent": {"Pt 5d": 39, "Rh 4d": 27, "Mn 3d": 17, "the rest": 17}, "states_at_the_fermi_level_per_eV_per_atom_of_its_element": {"Mn 3d": 0.26, "Rh 4d": 1.29, "Pt 5d": 0.47}}, "ground_state": {"method": "r²SCAN", "program": "our DFT code", "energy_above_hull_meV_per_atom": 22, "magnetic_order": "ferrimagnetic"}, "notes_on_the_results": {"notes": ["Within 1.5 eV of the Fermi level the density of states, per eV and atom and averaged over about 0.1 eV, is highest (1.42) at −0.50 eV. Within 1.5 eV of the Fermi level it is lowest (0.18) at +0.90 eV."]}, "run_times": {"this_property": ["Our DFT code, r²SCAN single point with density of states, 2 runs (8 atoms, 2,448-point k-mesh for the density of states, spin-polarised): 38 s (441 k-points) and 94 s (1,400 k-points) on 16 vCPUs (AMD EPYC)."]}}